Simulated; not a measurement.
{"formula": "Bi2Te3", "space_group": "R-3m", "property": "a calculation that gave no result", "of": {"calculation": "a search for hops corrected by DFT", "settings": {"ion": "Bi", "by": "interstitial", "directions": 1}}, "method": {"name": "a search for hops corrected by DFT, for the crystal as relaxed in r²SCAN+rVV10", "program": "UPET 0.3.1, and the DFT code"}, "notes": ["The remaining notes are on the crystal's structure and ground state.", "The ground state's two gaps alone don't show whether spin–orbit coupling has inverted the bands.", "Without spin–orbit coupling, the gap in r²SCAN+rVV10 of a compound of Pb, Bi or Po can be far wider than the real one, as it is in PbTe and Bi₂Te₃.", "With spin–orbit coupling a gap in r²SCAN+rVV10 is usually too narrow, unless the bands are inverted, so it needn't be nearer the real one than the gap without."], "caution": "The crystal's structure or ground state is in some doubt; see the notes after the results.", "structure": {"cell": {"a": 4.393, "c": 31.47}, "sites": [["Bi", "6c", 0, 0, 0.3982], ["Te", "3a", 0, 0, 0], ["Te", "6c", 0, 0, 0.2141]], "relaxed_in": "r²SCAN+rVV10", "starting_structure": "a measured one from the Crystallography Open Database"}, "ground_state": {"method": "r²SCAN+rVV10", "program": "dft", "energy_above_hull_meV_per_atom": 0, "magnetic_order": "none"}, "notes_on_the_results": {"notes": ["No barrier is given for interstitial Bi, since DFT moves the interstitial's atoms so far from the learned potential's places that it may be another one. The search ran in the learned potential PET-MAD, in a supercell of 80 atoms that repeats every 14.6 Å, with the crystal's lattice held. The interstitial is made by adding Bi³⁺, against a uniform background charge. A real interstitial may take a lower charge than that. As the potential relaxes it in this supercell, without DFT, the interstitial can rest in several forms. Form A is at (0.33, 0.67, 0.17), with 6 Te at 3.08 Å and 2 Bi at 3.59 Å. Form B, which is 0.70 eV higher, is at (0.00, 0.00, 0.15), with 4 Te at 2.83 to 2.95 Å and 3 Bi at 3.83 Å. Form C, which is 0.74 eV higher, is at (0.51, 0.01, 0.46), with 2 Te at 2.78 to 3.19 Å and 2 Bi at 3.07 Å (1 atom of Te has moved 1.6 Å). In r²SCAN+rVV10, form A is the lowest, and form C is 0.81 eV higher. As DFT relaxed form C, an atom moved 1.5 Å, so its energy may be another form's. Energies are counted from the interstitial's lowest form, and the potential's values, in the same supercell, are in brackets. Those, and the lengths of the hops, come from structures that the potential relaxed and DFT didn't. The interstitial's hop calculated in r²SCAN+rVV10 is one from form A to form C, of 2.51 Å, with its saddle at 2.18 eV (0.88). DFT's steps broke off before they had settled the saddle at 2.18 eV, so that energy is only the last step's, and is no result. The potential's own energies, on structures that it relaxed and DFT didn't, give 0.88 eV in this supercell. Taken as they stand, DFT's give a path in the ab plane at 2.18 eV. That figure comes from a run that broke down, so it is no result. The potential's own figures are also in doubt, since the interstitial's forms shift against each other by 0.17 eV between supercells of 80 and 320 atoms. Within one search, any second potential only recalculates the energies, with no atom moved, and its figures aren't given here.", "The remaining notes are on the crystal's structure and ground state.", "Learned potentials relaxed some other structures of this formula and put them higher, and DFT didn't calculate them, so one may still be lower."]}, "run_times": {"this_calculation": ["The learned potential PET-MAD, relaxations and nudged elastic bands for an interstitial's hops (81 atoms, at least 3 paths, minima and saddles relaxed again with 321 atoms): 10 min on 16 vCPUs (Intel Xeon).", "The learned potential PET-MAD, finite-difference Hessian to precondition DFT's steps, 3 runs (81 atoms): 2.1 to 2.3 min each on 4 vCPUs (AMD EPYC), summing to 6.5 min.", "r²SCAN+rVV10 single point, 24 runs (81 atoms, 4 k-points, charged cell): 82 s to 7.3 min each on 16 vCPUs, summing to 66 min.", "Together these used 21 vCPU-hours."]}}